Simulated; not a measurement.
{"material": "P-6m2 NbN(10-10) on Pnnm CuSe₂(101)", "family": "joints between two conductors", "design": {"substrate": "CuSe2", "film": "NbN P-6m2", "fit": 1}, "method": "One abrupt interface between two stoichiometric slabs in vacuum, at 0 K, with the film strained to the substrate. Indices are on the axes of each space group's standard setting. Each crystal was relaxed beforehand in r²SCAN+rVV10 in VASP. The learned potential PET-MAD ranked its faces and endings, and with D3 chose the arrangement, and but for magnetic metals and some other magnets set the film's thinning and inner displacements and each slab's far face, which DFT holds as they are. r²SCAN+rVV10 in our DFT code (PAW, 480 eV, dipole correction) relaxed up to 6 Å on each side of the interface, and the same atoms of each slab alone, for up to three pairs of endings. The values are those of the pair with the highest work of separation less the cost of its two cuts, which is the potential's less what the bare slabs gain in DFT.", "check_against_measurements": {"summary": "The works were compared with published values for 30 pairs. The 6 pairs of solid elements, whose values rest on estimated surface energies, were 0.27 J/m² off (root mean square), but the 24 of a metal on a carbide, nitride or boride, mostly measured as liquid drops and then raised by 28% (the median by which the solid metals' calculated surface energies exceed their liquids' measured surface tensions), were 1.3 J/m² too high on average, and their differences hardly beat predicting none (1.15 against 1.26 J/m²). The work functions of 41 faces, nearly all of elements, were 0.31 eV off, and 0.11 eV too low on average. Works between other compounds, and the distance, are unchecked. About a fifth of the library was added after this comparison: most of its magnets, ordered alloys and semimetals, every crystal of over 24 atoms, and those with Pr, Nd or a noble gas.", "properties": {"work of separation": {"bar": "missed, with an error in a change of 1.18 J/m², against a bar of 0.45 and 1.44 for predicting no change", "least_change_taken_as_resolved": "1.45 J/m²"}, "contact potential": {"bar": "missed, with an error in a change of 0.41 eV, against a bar of 0.30 and 0.82 for predicting no change", "least_change_taken_as_resolved": "0.45 eV"}}}, "warnings": ["Nothing tests how far the two crystals would react in time, or whether this interface could be grown. Other faces, endings or oxygen contents can give very different values."], "substrate": {"formula": "CuSe2", "space_group": "Pnnm", "lattice_lengths_A": [5.006, 6.195, 3.737], "face": "(101)", "cells_in_the_ending": 1, "outer_planes_before_relaxing": "Se₂, Cu₂ at 0.6 Å, Se₂ at 1.1 Å, Se₂ at 3.0 Å", "on_the_relaxed_bare_face": "each element's outermost atom lies at a depth of 0.0 Å for Se and 0.7 Å for Cu", "bare_work_function_eV": 5.25}, "film": {"formula": "NbN", "space_group": "P-6m2", "lattice_lengths_A": [2.948, 2.948, 2.873], "face": "(10-10)", "cells_in_the_ending": 1, "outer_planes_before_relaxing": "N, Nb at 0.9 Å, N at 2.6 Å", "on_the_relaxed_bare_face": "each element's outermost atom lies at a depth of 0.0 Å for N and 0.6 Å for Nb", "note": "The lattice lengths are the unstrained crystal's, and the bare levels the strained film's.", "bare_work_function_eV": 5.55}, "fit": "9 cells of NbN(10-10) on 2 of CuSe₂(101), with [1-210] along [1-1-1], in 77.4 Å² and 138 atoms; the film is strained by +2.1% and −0.6% in the plane and −0.3% along its normal", "values": {"work_of_separation_J_per_m2": 0.5, "shortest_distance_across_A": 1.92, "contact_potential_eV": 0.3}, "standard_errors": {}, "definitions": {"work_of_separation_J_per_m2": "The energy to part the interface into two relaxed slabs, with the film still strained.", "shortest_distance_across_A": "The shortest distance between an atom of the substrate and one of the film.", "contact_potential_eV": "The film's work function less the substrate's, on the bare faces that join."}, "search": ["the learned potential PET-MAD, with D3's dispersion, relaxed 32 placings, and has a work of separation of 0.57 J/m² for this one", "CuSe₂ ends, before relaxing and in one cell of its face, in Se₂, Cu₂ at 0.6 Å, Se₂ at 1.1 Å, Se₂ at 3.0 Å", "NbN ends, before relaxing and in one cell of its face, in N, Nb at 0.9 Å, N at 2.6 Å"], "other_endings": [], "bonding": "shortest distance across 1.92 Å (N–Se, the film's atom first); contacts within 1.17 times their covalent radii and 0.7 Å of both atoms' shortest: N–Se 1.3 per nm² at 1.92 Å, N–Cu 3.9 per nm² at 2.00–2.15 Å, Nb–Cu 1.3 per nm² at 2.80 Å, Nb–Se 3.9 per nm² at 2.86–3.32 Å", "structure": {"cell_A": [[6.195, 6.247, 0.0], [-6.195, 6.247, 0.0], [0.0, 0.0, 38.4]], "symbols": "Se Se Cu Cu Se Se Se Se Cu Cu Se Se Se Se Cu Cu Se Se Se Se Cu Cu Se Se Se Se Cu Cu Se Se Se Se Cu Cu Se Se Se Se Cu Cu Se Se Se Se Cu Cu Se Se Nb N Nb N Nb N Nb N Nb N Nb N Nb N Nb N Nb N Nb N Nb N Nb N Nb N Nb N Nb N Nb N Nb N Nb N Nb N Nb N Nb N Nb N Nb N Nb N Nb N Nb N Nb N Nb N Nb N Nb N Nb N Nb N Nb N Nb N Nb N Nb N Nb N Nb N Nb N Nb N Nb N Nb N Nb N Nb N Nb N", "substrate_atoms": 48, "positions_from_the_learned_potential_A": [[2.35, 5.9, 7.65], [0.74, 2.77, 7.65], [0.12, 0.47, 8.42], [2.97, 3.6, 8.43], [-2.35, 7.44, 8.66], [-0.75, 10.56, 8.65], [2.35, 3.69, 10.79], [-5.45, 6.81, 10.79], [-0.05, 4.45, 11.19], [-3.05, 7.58, 11.19], [3.83, 5.2, 11.81], [-0.73, 8.32, 11.81], [-3.8, 7.8, 13.73], [0.71, 4.65, 13.71], [0.05, 2.25, 14.21], [3.09, 5.37, 14.29], [-2.36, 9.29, 14.82], [5.5, 6.12, 14.77], [2.37, 6.05, 16.79], [1.05, 2.54, 16.97], [0.05, 0.25, 17.15], [-3.11, 9.1, 18.12], [-2.37, 6.77, 17.69], [-0.89, 10.52, 17.94], [-3.84, 5.9, 7.65], [0.74, 9.02, 7.65], [0.12, 6.72, 8.42], [-3.22, 3.6, 8.43], [3.84, 7.44, 8.66], [-0.75, 4.31, 8.65], [2.35, 9.94, 10.79], [0.75, 6.81, 10.79], [-0.05, 10.69, 11.19], [3.14, 7.58, 11.19], [-2.37, 5.2, 11.81], [-0.73, 2.07, 11.81], [2.38, 7.78, 13.76], [0.74, 10.85, 13.7], [-0.03, 8.51, 14.29], [-3.1, 5.37, 14.27], [-2.32, 2.92, 14.85], [-0.75, 6.15, 14.75], [-3.93, 5.35, 16.74], [0.51, 8.78, 16.97], [0.22, 6.52, 17.87], [2.57, 9.58, 18.18], [3.92, 7.68, 17.3], [-0.5, 4.16, 17.64], [-2.52, 6.37, 30.75], [-2.52, 4.28, 29.93], [-3.56, 5.32, 28.24], [2.64, 9.49, 27.38], [-2.52, 6.36, 25.69], [-2.52, 4.28, 24.84], [-3.55, 5.32, 23.12], [2.64, 9.49, 22.31], [1.63, 10.56, 20.59], [-2.6, 4.22, 19.85], [-0.46, 8.45, 30.75], [-0.46, 6.36, 29.93], [-1.49, 7.4, 28.24], [-1.49, 5.32, 27.38], [-0.46, 8.45, 25.69], [-0.45, 6.36, 24.84], [-1.49, 7.39, 23.11], [-1.49, 5.32, 22.24], [-2.54, 6.36, 20.45], [-0.38, 6.4, 19.85], [1.61, 10.53, 30.75], [1.61, 8.45, 29.93], [0.57, 9.49, 28.24], [0.57, 7.4, 27.38], [1.61, 10.53, 25.69], [1.61, 8.45, 24.84], [0.57, 9.49, 23.14], [0.58, 7.4, 22.3], [-0.44, 8.42, 20.58], [1.62, 8.47, 19.93], [-0.46, 4.29, 30.75], [-0.46, 2.2, 29.93], [-1.49, 3.24, 28.24], [4.7, 7.4, 27.38], [-0.46, 4.28, 25.69], [-0.45, 2.2, 24.84], [-1.48, 3.25, 23.12], [4.71, 7.4, 22.33], [3.67, 8.43, 20.58], [-0.46, 2.15, 19.95], [1.61, 6.37, 30.75], [1.61, 4.28, 29.93], [0.57, 5.32, 28.24], [0.57, 3.24, 27.38], [1.61, 6.36, 25.69], [1.61, 4.28, 24.84], [0.57, 5.32, 23.12], [0.58, 3.23, 22.3], [-0.45, 4.25, 20.44], [1.65, 4.28, 19.95], [3.67, 8.45, 30.75], [3.67, 6.36, 29.93], [2.64, 7.4, 28.24], [2.64, 5.32, 27.38], [3.67, 8.45, 25.69], [3.68, 6.36, 24.84], [2.64, 7.41, 23.15], [2.64, 5.33, 22.33], [1.64, 6.36, 20.56], [3.68, 6.35, 19.96], [1.61, 2.2, 30.75], [-4.59, 6.36, 29.93], [0.57, 1.16, 28.24], [0.57, 11.57, 27.38], [1.61, 2.2, 25.69], [-4.58, 6.36, 24.84], [0.58, 1.15, 23.14], [0.57, 11.57, 22.3], [5.74, 6.42, 20.56], [-4.63, 6.36, 19.91], [3.67, 4.29, 30.75], [-2.52, 8.45, 29.93], [2.64, 3.24, 28.24], [-3.56, 7.4, 27.38], [3.67, 4.28, 25.69], [-2.52, 8.45, 24.84], [2.64, 3.24, 23.15], [-3.56, 7.4, 22.29], [1.6, 2.19, 20.57], [-2.52, 8.52, 19.94], [5.74, 6.37, 30.75], [-0.46, 10.53, 29.93], [4.7, 5.32, 28.24], [-1.49, 9.49, 27.38], [5.74, 6.36, 25.69], [-0.45, 10.53, 24.84], [4.71, 5.32, 23.15], [-1.48, 9.49, 22.3], [3.63, 4.3, 20.62], [-0.48, 10.51, 19.82]], "relaxed_positions_A": [[2.35, 5.9, 7.65], [0.74, 2.77, 7.65], [0.12, 0.47, 8.42], [2.97, 3.6, 8.43], [-2.35, 7.44, 8.66], [-0.75, 10.56, 8.65], [2.35, 3.69, 10.79], [-5.45, 6.81, 10.79], [-0.05, 4.45, 11.19], [-3.05, 7.58, 11.19], [3.83, 5.2, 11.81], [-0.73, 8.32, 11.81], [-3.8, 7.81, 13.7], [0.71, 4.69, 13.68], [0.05, 2.27, 14.21], [3.08, 5.4, 14.28], [-2.38, 9.33, 14.77], [5.49, 6.15, 14.72], [2.34, 6.01, 16.86], [1.02, 2.54, 16.93], [0.01, 0.27, 17.11], [-3.14, 9.05, 18.12], [-2.34, 6.8, 17.64], [-0.87, 10.56, 17.94], [-3.84, 5.9, 7.65], [0.74, 9.02, 7.65], [0.12, 6.72, 8.42], [-3.22, 3.6, 8.43], [3.84, 7.44, 8.66], [-0.75, 4.31, 8.65], [2.35, 9.94, 10.79], [0.75, 6.81, 10.79], [-0.05, 10.69, 11.19], [3.14, 7.58, 11.19], [-2.37, 5.2, 11.81], [-0.73, 2.07, 11.81], [2.4, 7.79, 13.75], [0.73, 10.85, 13.67], [-0.04, 8.53, 14.26], [-3.09, 5.36, 14.26], [-2.29, 2.96, 14.79], [-0.73, 6.19, 14.72], [-3.96, 5.44, 16.7], [0.54, 8.81, 17.0], [0.2, 6.51, 17.91], [2.64, 9.66, 18.13], [3.93, 7.64, 17.36], [-0.57, 4.14, 17.59], [-2.52, 6.36, 30.76], [-2.52, 4.28, 29.93], [-3.55, 5.32, 28.25], [2.64, 9.48, 27.39], [-2.52, 6.36, 25.7], [-2.52, 4.28, 24.85], [-3.55, 5.32, 23.13], [2.65, 9.48, 22.32], [1.64, 10.54, 20.59], [-2.6, 4.24, 19.87], [-0.46, 8.44, 30.76], [-0.46, 6.36, 29.93], [-1.49, 7.4, 28.25], [-1.49, 5.32, 27.39], [-0.46, 8.44, 25.7], [-0.45, 6.36, 24.85], [-1.49, 7.39, 23.13], [-1.49, 5.31, 22.24], [-2.54, 6.36, 20.46], [-0.38, 6.4, 19.89], [1.61, 10.53, 30.76], [1.61, 8.44, 29.93], [0.58, 9.48, 28.25], [0.58, 7.4, 27.39], [1.61, 10.52, 25.7], [1.61, 8.44, 24.85], [0.58, 9.48, 23.14], [0.57, 7.4, 22.3], [-0.43, 8.4, 20.58], [1.63, 8.45, 19.97], [-0.46, 4.28, 30.76], [-0.46, 2.19, 29.93], [-1.49, 3.23, 28.25], [4.71, 7.4, 27.39], [-0.46, 4.28, 25.7], [-0.45, 2.19, 24.85], [-1.48, 3.24, 23.14], [4.71, 7.4, 22.33], [3.67, 8.42, 20.58], [-0.45, 2.16, 20.01], [1.61, 6.36, 30.76], [1.61, 4.28, 29.93], [0.58, 5.32, 28.25], [0.58, 3.23, 27.39], [1.61, 6.36, 25.7], [1.61, 4.28, 24.85], [0.57, 5.31, 23.14], [0.58, 3.23, 22.31], [-0.44, 4.25, 20.47], [1.64, 4.27, 20.0], [3.67, 8.44, 30.76], [3.67, 6.36, 29.93], [2.64, 7.4, 28.25], [2.64, 5.32, 27.39], [3.67, 8.44, 25.7], [3.68, 6.36, 24.85], [2.64, 7.4, 23.16], [2.64, 5.32, 22.34], [1.63, 6.36, 20.58], [3.69, 6.34, 20.01], [1.61, 2.2, 30.76], [-4.59, 6.36, 29.93], [0.58, 1.15, 28.25], [0.58, 11.56, 27.39], [1.61, 2.19, 25.7], [-4.58, 6.36, 24.85], [0.58, 1.15, 23.15], [0.57, 11.56, 22.3], [5.75, 6.41, 20.58], [-4.62, 6.36, 19.96], [3.67, 4.28, 30.76], [-2.52, 8.44, 29.93], [2.64, 3.23, 28.25], [-3.55, 7.4, 27.39], [3.67, 4.28, 25.7], [-2.52, 8.44, 24.85], [2.64, 3.23, 23.15], [-3.55, 7.4, 22.29], [1.6, 2.19, 20.59], [-2.53, 8.51, 19.94], [5.74, 6.36, 30.76], [-0.46, 10.52, 29.93], [4.71, 5.32, 28.25], [-1.49, 9.48, 27.39], [5.74, 6.36, 25.7], [-0.45, 10.52, 24.85], [4.71, 5.32, 23.16], [-1.48, 9.48, 22.29], [3.63, 4.3, 20.62], [-0.47, 10.51, 19.81]], "largest_force_eV_per_A": 0.066}, "run_times": ["structure search with the learned potential PET-MAD and D3 (138 atoms): 205 s on 16 vCPUs (AMD EPYC).", "r²SCAN+rVV10 relaxation of a slab in our DFT code, 3 runs (48 to 138 atoms): 68 to 459 s each on 16 vCPUs (AMD EPYC, Intel Xeon).", "r²SCAN+rVV10 single point of a slab in our DFT code, 3 runs (48 to 138 atoms): 39 to 293 s each on 16 vCPUs (Intel Xeon)."]}